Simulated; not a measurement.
{"property": "capture of carriers at a defect's level", "host": "4H-SiC", "formula": "SiC", "space_group": "P6_3mc", "defect": "an interstitial Ni", "symbol": "Ni_i", "level": "(+2/+1)", "method": "Every value is calculated by DFT, and not measured, in our plane-wave PAW DFT code. Each is under its method's name: the screened hybrid HSE06; DD-r²SCAN, which is r²SCAN with a share of 1/ε∞ = 0.151 of unscreened exact exchange; the middle-range hybrid HISS; or plain r²SCAN, whose gap is too narrow. The cell has 160 sites, on r²SCAN's lattice, with a shifted 2×2×2 k-mesh and smooth cutoffs centred on 390 eV (HSE06 and HISS) and 480 eV (DD-r²SCAN and r²SCAN). Each charge's start came from a search of many sites, shapes and spins in r²SCAN and HSE06. HSE06 relaxed those starts. To find two states that a downhill path joins, one charge's structure is then given the other charge and relaxed. Each method relaxed both states at those spins, and followed each along the line through the minima, with closed shells kept unpolarised. Lower electronic states were searched for at both minima's structures, and not at the other points. The points take a looser SCF tolerance than the default, which moved a test's energy by under 0.2 meV. Where the carrier leaves its orbital on the defect, the difference of the two curves is extended as a straight line. Levels have Kumagai and Oba's correction (Phys. Rev. B 89, 195205), and count from that method's own band edges. The ions beyond the cell are added, as a second vibration that a point charge displaces, to the relaxation energies, Huang–Rhys factors, light, barriers and cross-sections. Cross-sections follow Alkauskas, Yan and Van de Walle (Phys. Rev. B 90, 075202), on each method's anharmonic curves. All take HSE06's electron–phonon coupling with the bands within 26 meV of the edge, uncorrected for the cell's charge, and a point charge's Sommerfeld factor at HSE06's harmonic mean mass. That analysis is by our own code. There is no spin–orbit coupling, dispersion term, vibrational entropy or narrowing of the gap by vibrations.", "lab_check": {"result": "This kind missed most of the marks that were set before it was compared with measurements. Only its levels passed. The figures are HSE06's, mostly for Si, Ge and GaN, and no gate oxide or silicon nitride was checked.", "levels": "Passed in HSE06 and DD-r²SCAN, and missed in the other two. 55 of 57 were found, and missed by 0.13 eV on average (10% of the gap), and by up to 0.67. DD-r²SCAN's missed by 0.13, HISS's by 0.18 and r²SCAN's by 0.28. Differences within a host missed by 0.14 eV, which is 90% of their mean size, though those over 0.2 eV had the right sign in 93% of pairs. The only three in oxides (Ga₂O₃ and ZnO) were all about 0.4 eV too shallow (34 to 71% of their depth). HSE06's gaps of GaN and AlN are 8% too narrow, and the other hybrids' 5 to 16% too wide. Oxides' gaps may be further off.", "relaxation_energies": "Missed. 20 were too large by 0.17 eV on average (53% of the measured mean), as an offset and not a factor, and the other hybrids' were larger still. In GaN about 0.07 eV of that comes from how the measured ones are defined. Changes within a host were good to 28%, and those over 0.1 eV had the right sign in 96% of pairs. Ten phonon energies were 37% too low, largely as they leave out the ions beyond the cell.", "light": "Missed. All 16 energies were too low, by 0.45 eV on average (17%; DD-r²SCAN's missed by 12% and HISS's by 11%) and by up to 1.3 in ZnO, though changes over 0.2 eV within a host all had the right sign. Ten widths in GaN were within 11% on average, but their order was unreliable.", "cross_sections": "Missed badly. 30 of 44 got a value. The 16 that release under three times their relaxation energy were off by a median factor of 10, and by up to 10⁵. The other 14 were off by a median factor of about 6,000, and by up to 10¹⁰ or more, nearly all too low, as were all 7 at attractive centres.", "barriers": "Missed. The cross-sections' own had a value for only 11, which missed by 0.02 eV on average, or as much as their size. Of the 16 classical barriers on the curves, 8 were under 0.1 eV, and the rest were 0.12 to 2.3 eV. So a high barrier or a small cross-section here doesn't show that the real capture is slow."}, "known_error": "A random sample, of 69 levels of 25 defects, was repeated in HSE06 in a cell about twice as large, at one k-point. In gaps over 2 eV the levels moved by 0.3% of the gap on average, the relaxation energies by 1.5% of their mean and the barriers by 5% of theirs. In narrower gaps those were 1.3%, 7% and 27%, the last mostly in a few cases. Cross-sections typically moved under twofold, but at worst by over 10⁵ (in Ge). By the later, fuller set of those repeats, about one in nine distances between the minima, and one in seven Huang–Rhys factors, moved by 10% or more. Searching 26 crossings in all coordinates changed their barriers by about 20% of their mean, and lowered 5 by over 0.1 eV. In a small cell, VASP's HSE06 repeated 172 sums of the two relaxation energies to 0.3% of their mean in the wider gaps, and to 0.5% in the narrower. In one more it ended in another electronic state, and was 55% higher. A barrier that rests on an extended curve is rough. Searching 47 defects again, with three times the random moves, found a state that was over 0.1 eV lower at 5 of their 154 stable charges (3%), all in oxides.", "definitions": "Q is the mass-weighted distance along the straight line from the higher charge's minimum (x = 0) to the lower's (x = 1). A charge's relaxation energy is its energy at the other's structure above its own minimum. Its phonon energy is from the cell's curvature along Q about that minimum, and its Huang–Rhys factor counts the phonons in its relaxation. A barrier on the curves is the least classical energy at which the two states meet, with the carrier at its band's edge. Tunnelling or a crossing off the line can make a real activation energy far lower, and a repulsive centre's field adds to it. Marcus's is (released − λ)²/4λ, for the mean relaxation energy λ, where the two are within twofold. A capture is inverted if it releases more than the final charge's relaxation energy. Light's energies are vertical ones, between the level and that band's edge. They're given where they lie in the gap and both charges keep the carrier on the defect, and don't show that it glows. A width is at half height, for a Gaussian. It takes one vibration along the line for all those in the cell, and so is narrower than they would give wherever soft and stiff ones both take part. A cross-section is for direct capture by many phonons alone, into one final structure, and is the coefficient over √(3kT/m), with the density-of-states mass. It leaves out capture through excited or hydrogen-like states, other vibrations, Auger capture and light, so a real one can be far larger. The carrier is taken to be in its band, though many oxides trap holes by themselves. A host's atom between the sites, with an empty site beside it, has sometimes just swung aside by about 1 Å, with its bonds whole. A small v is a vacancy.", "notes_with_values_in_HSE06_unless_they_name_another_method": ["Some of these results are doubtful; see the notes after them."], "band_gap_eV": {"HSE06": 3.14, "DD-r²SCAN": 3.5, "HISS": 3.68, "r²SCAN": 2.61}, "level_above_valence_band_eV": {"HSE06": 0.52, "DD-r²SCAN": 0.77, "HISS": 0.68, "r²SCAN": 0.24}, "distance_between_the_minima_u½Å": {"HSE06": 2.11, "DD-r²SCAN": 2.22, "HISS": 2.03, "r²SCAN": 2.95}, "longest_move_of_an_atom_Å": {"HSE06": 0.24, "DD-r²SCAN": 0.25, "HISS": 0.23, "r²SCAN": 0.35}, "part_of_each_relaxation_energy_from_ions_beyond_the_cell_eV": 0.09, "states": [{"charge": 2, "net_spin_μB": 2, "structure_in_HSE06": "One Ni lies between the sites, with 6 C at 2.09 to 2.26 Å and 6 Si at 2.15 to 2.56 Å. Only an atom's twelve nearest neighbours are counted, and others may be as near as the last.", "relaxation_energy_eV": {"HSE06": 0.58, "DD-r²SCAN": 0.61, "HISS": 0.61, "r²SCAN": 0.57}, "phonon_energy_meV": {"HSE06": 33, "DD-r²SCAN": 33, "HISS": 35, "r²SCAN": 27}, "Huang_Rhys_factor": {"HSE06": 16.0, "DD-r²SCAN": 17.0, "HISS": 16.0, "r²SCAN": 19.0}}, {"charge": 1, "net_spin_μB": 1, "structure_in_HSE06": "One Ni lies between the sites, with 6 C at 2.01 to 2.50 Å and 6 Si at 2.17 to 2.44 Å. Only an atom's twelve nearest neighbours are counted, and others may be as near as the last.", "relaxation_energy_eV": {"HSE06": 0.49, "DD-r²SCAN": 0.5, "HISS": 0.53, "r²SCAN": 0.48}, "phonon_energy_meV": {"HSE06": 27, "DD-r²SCAN": 27, "HISS": 30, "r²SCAN": 20}, "Huang_Rhys_factor": {"HSE06": 15.0, "DD-r²SCAN": 16.0, "HISS": 15.0, "r²SCAN": 21.0}}], "electron_capture": {"reaction": "Ni_i(+2) + e⁻ → Ni_i(+1)", "centre": "attractive", "energy_released_eV": {"HSE06": 2.62, "DD-r²SCAN": 2.73, "HISS": 3.0, "r²SCAN": 2.37}, "barrier_rests_on_an_extended_curve_in": "HISS", "barrier_on_the_curves_eV": {"HSE06": "over 2.5", "DD-r²SCAN": "not found, as the level stops moving", "HISS": "over 2.5", "r²SCAN": "not found, as the level stops moving"}, "Marcus's_barrier_eV": {"HSE06": 2.04, "DD-r²SCAN": 2.15, "HISS": "over 2.5", "r²SCAN": 1.6}, "emitted_light_eV": {"HSE06": 2.13, "DD-r²SCAN": 2.23, "HISS": 2.47, "r²SCAN": 1.88}, "its_width_at_0_K_eV": {"HSE06": 0.33, "DD-r²SCAN": 0.33, "HISS": 0.35, "r²SCAN": 0.3}, "absorbed_light_that_frees_the_carrier_eV": {"DD-r²SCAN": 3.34, "HISS": 3.61}, "doubts_on_the_cross_section": "In HSE06 the capture releases over three times its relaxation energy, where one vibration gives far too little, and other routes usually take over. An attractive centre often captures much faster through its hydrogen-like states.", "direct_multiphonon_cross_section_at_300_K_cm²": {"HSE06": "under 1e-24", "HISS": "under 1e-24"}, "in_HSE06": {"coupling_eV_per_u½Å": 0.034, "coupling_taken_at": "Ni_i(+1)", "Sommerfeld_factor_at_300_K": 19.0}}, "hole_capture": {"reaction": "Ni_i(+1) + h⁺ → Ni_i(+2)", "centre": "repulsive", "energy_released_eV": {"HSE06": 0.52, "DD-r²SCAN": 0.77, "HISS": 0.68, "r²SCAN": 0.24}, "barrier_on_the_curves_eV": {"HSE06": 0.0, "DD-r²SCAN": 0.01, "HISS": 0.0, "r²SCAN": 0.05}, "Marcus's_barrier_eV": {"HSE06": 0.0, "DD-r²SCAN": 0.02, "HISS": 0.01, "r²SCAN": 0.04}, "emitted_light_eV": {"DD-r²SCAN": 0.16, "HISS": 0.07}, "absorbed_light_that_frees_the_carrier_eV": {"HSE06": 1.01, "DD-r²SCAN": 1.27, "HISS": 1.21, "r²SCAN": 0.72}, "direct_multiphonon_cross_section_at_300_K_cm²": {"HSE06": 5.3e-17, "DD-r²SCAN": 5.3e-17, "HISS": 5.1e-17, "r²SCAN": 9.5e-18}, "its_range_among_the_hybrids_in_decades": 0.0, "in_HSE06": {"coupling_eV_per_u½Å": 0.036, "coupling_taken_at": "Ni_i(+2)", "Sommerfeld_factor_at_300_K": 0.0028, "coefficient_at_300_K_cm³_per_s": 4.9e-10, "cross_section_cm²": {"150 K": 1.1e-17, "450 K": 1e-16}, "its_activation_energy_near_300_K_eV": 0.05}}, "agreement_between_methods": {"the_level_lies": {"in the gap's lower half": "HSE06, DD-r²SCAN, HISS and r²SCAN"}, "the_lower_barrier_on_the_curves_is": {"the hole's": "HSE06 and HISS"}, "the_electron's_capture_is": {"inverted": "HSE06, DD-r²SCAN, HISS and r²SCAN"}, "the_hole's_capture_is": {"not inverted": "HSE06 and r²SCAN", "inverted": "DD-r²SCAN and HISS"}, "range_of_λ_among_the_hybrids_as_percent_of_its_mean": 7}, "atoms_in_HSE06": {"orbital_that_takes_the_carrier": "By Löwdin's projections at x = 0.5 and one k-point, which can make like atoms differ, it has 58% on Ni1 (mostly d), 6% on C5 (mostly p) and 5% on C4 (mostly p), and 2% on the half of the atoms that is furthest from the defect.", "bonds_and_near_distances_that_change_most_Å_from_+2_to_+1": ["C5–Ni1 2.263 → 2.505", "C4–Ni1 2.263 → 2.502", "Si6–Ni1 2.558 → 2.342", "Si5–Ni1 2.556 → 2.438", "Si4–Ni1 2.555 → 2.438", "Si3–Ni1 2.152 → 2.241"], "columns": "atom | place at x = 0, in Å from the defect's middle | move to x = 1, in Å | moments at x = 0 and 1, in μB | Bader charges likewise", "nearest_atoms": ["Ni1 | 0.00 0.00 0.00 | -0.07 -0.04 0.22 | 1.30 0.78 | 0.60 0.29", "C1 | 1.54 0.89 1.09 | 0.00 0.00 0.01 | 0.04 0.02 | -2.72 -2.76", "C2 | 0.00 -1.78 1.09 | 0.02 -0.06 0.03 | 0.04 0.01 | -2.72 -2.74", "C3 | -1.54 0.89 1.09 | -0.05 0.05 0.03 | 0.04 0.01 | -2.72 -2.74", "Si1 | -1.70 0.98 -0.88 | 0.07 0.01 0.01 | 0.02 0.01 | 2.79 2.78", "Si2 | 0.00 -1.96 -0.88 | 0.04 0.05 0.01 | 0.02 0.01 | 2.79 2.78", "Si3 | 1.70 0.98 -0.88 | -0.08 -0.05 0.01 | 0.02 0.01 | 2.79 2.78", "C4 | 0.00 1.77 -1.41 | 0.00 0.04 -0.05 | 0.07 0.01 | -2.69 -2.78", "C5 | 1.53 -0.88 -1.41 | 0.04 -0.02 -0.05 | 0.07 0.01 | -2.69 -2.78", "C6 | -1.53 -0.88 -1.41 | 0.01 0.01 0.01 | 0.07 0.04 | -2.69 -2.73", "Si4 | 1.59 -0.92 1.77 | 0.00 -0.01 -0.01 | 0.01 0.00 | 2.85 2.84", "Si5 | 0.00 1.84 1.77 | -0.01 0.01 -0.01 | 0.01 0.00 | 2.85 2.84", "Si6 | -1.60 -0.92 1.77 | 0.00 0.00 0.00 | 0.01 0.00 | 2.85 2.82"]}, "curves_in_HSE06": {"columns": "x | Q in u½Å | the cell's energy in eV above its own minimum, of Ni_i(+2) | of Ni_i(+1). Brackets mark a point that the curve leaves out, as one charge's electrons are changing their state there or before it, and a dash one that wasn't obtained.", "points": ["-1.85 | -3.92 | 2.620 | 3.748", "-1.41 | -2.97 | 1.422 | 2.515", "-0.96 | -2.04 | 0.625 | 1.604", "-0.51 | -1.07 | 0.162 | 0.922", "0.00 | 0.00 | 0.000 | 0.401", "0.25 | 0.53 | 0.035 | 0.225", "0.50 | 1.06 | 0.133 | 0.100", "0.75 | 1.59 | 0.286 | 0.025", "1.00 | 2.11 | 0.487 | 0.000", "1.59 | 3.36 | 1.102 | 0.145", "2.19 | 4.63 | (1.718) | 0.631", "2.72 | 5.76 | – | 1.450", "3.21 | 6.80 | – | 2.646"]}, "host_crystal": {"primitive_cell_Å": ["3.0779 0.0000 0.0000", "-1.5390 2.6655 0.0000", "0.0000 0.0000 10.0772"], "supercell_matrix": [[0, 4, 0], [2, -1, -1], [-5, -2, 0]], "nearest_image_Å": 12.3, "means_over_directions_in_r²SCAN": {"optical_permittivity": 6.64, "static_permittivity": 10.0, "mean_longitudinal_optical_phonon_meV": 121}, "masses_of_one_band_and_valley_in_HSE06": {"electron": {"density_of_states": 0.35, "harmonic_mean": 0.34}, "hole": {"density_of_states": 1.6, "harmonic_mean": 0.68}}}, "notes_on_the_results": {"notes_with_values_in_HSE06_unless_they_name_another_method": ["This Ni_i(+1) lies 0.13 eV above the lowest that was found at that charge, and so is metastable. The level between the two charges' lowest states is at 0.39 eV from the valence band's edge.", "In DD-r²SCAN and r²SCAN the level stops moving along the line before it reaches the conduction band. An excited state, which an extended curve may follow, or other motions could still take it there, so this doesn't show that electrons are captured slowly."]}, "run_times": ["HSE06 relaxation and search for lower electronic states in our DFT code, 4 runs (161 atoms): 23 to 55 s each on one H100.", "HSE06 in our DFT code: both charges' relaxations, the points of both curves, and the searches for lower electronic states (161 atoms): 285 s on one H100.", "HSE06 relaxation of the perfect supercell, and band edges in the primitive cell, in our DFT code (160 atoms): 12 s on one H200.", "HSE06 electron–phonon couplings with the band edges in our DFT code (161 atoms): 149 s on one H100.", "DD-r²SCAN in our DFT code: both charges' relaxations, the points of both curves, and the searches for lower electronic states (161 atoms): 350 s on one H100.", "DD-r²SCAN relaxation of the perfect supercell, and band edges in the primitive cell, in our DFT code (160 atoms): 13 s on one H200.", "HISS in our DFT code: both charges' relaxations, the points of both curves, and the searches for lower electronic states (161 atoms): 277 s on one H100.", "HISS relaxation of the perfect supercell, and band edges in the primitive cell, in our DFT code (160 atoms): 33 s on one H200.", "r²SCAN in our DFT code: both charges' relaxations, the points of both curves, and the searches for lower electronic states (161 atoms): 1,468 s on 32 vCPUs (Intel Xeon).", "r²SCAN relaxation of the perfect supercell, and band edges in the primitive cell, in our DFT code (160 atoms): 26 s on 32 vCPUs (AMD EPYC)."]}